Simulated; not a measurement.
{"formula": "Zr3CoNiPdAl3", "space_group": "P-6", "property": "relaxed structure and formation energy", "method": {"name": "r²SCAN", "program": "dft", "known_error": "On magnetic metals in our tests, it missed measured formation enthalpies by 0.08 eV per atom and volumes by 2% on average. Its competing phases and elements may have used one too. Put on one zero, their energies agreed within 0.13 meV per atom in nine of ten, but about one magnetic run in fifty ended in another state."}, "notes": ["A learned potential took the relaxation's first steps, and DFT finished it. No distortion of lower symmetry was looked for, except any that an order of spins or orbitals brings, so the crystal may be unstable against one.", "The hull is built from a list of measured and predicted phases of these elements, in the same method. Most of those were relaxed by a learned potential and then loosely by DFT, which in a few left the potential's cell as it was.", "In our tests the cohesive energies of 22 transition metals missed by 0.4 eV per atom on average, and a compound carries its elements' errors in proportion.", "The states at the Fermi level are averaged over about 0.1 eV.", "Our list of phases has no other structure of this formula, so none was compared.", "r²SCAN puts the magnetic metals Cr, Fe and Co too low in energy beside many of their compounds, so one that has been made can seem unstable, most of all where that element is among its competing phases. In our tests, the formation energies of CoSb, Co₂P, Zr₂Co, HfCo₂, FeGe, FeSi and Cr₃Si lay about 0.1 to 0.2 eV per atom above measured ones, but those of Pt's alloys with Cr or Fe (CrPt₃, FePt, FePt₃ and Fe₃Pt) lay about as far below.", "r²SCAN can give a metal moments that are too large, or that the real one lacks, and can choose the wrong order."], "caution": "Some of these results are doubtful; see the notes after them.", "values": {"formation_energy_eV_per_atom": -0.687, "energy_above_hull_meV_per_atom": 0, "cohesive_energy_eV_per_atom": 5.28, "band_gap_eV": 0.0, "states_at_fermi_level_per_eV_per_atom": 0.4, "unenhanced_sommerfeld_coefficient_mJ_per_K2_per_mol_of_atoms": 0.93, "density_g_per_cm3": 6.52, "volume_Å3_per_atom": 16.38, "magnetic_order": "antiferromagnetic", "kind_of_order_is_decided_in_this_method": true, "net_moment_μB_per_formula_unit": 0.0, "dimensions_of_bonding": 3, "is_polar": false, "nearest_neighbours_Å": {"Ni–Al": 2.44, "Zr–Co": 2.65, "Pd–Al": 2.7}, "neighbours": {"Zr": "2 Co at 2.65 Å, 2 Pd at 2.83 Å, 1 Ni at 2.87 Å, 6 Al (4 at 2.99 and 2 at 3.07 Å) and 4 Zr (2 at 3.40 and 2 at 3.52 Å)", "Co": "6 Zr at 2.65 Å and 3 Al at 2.73 Å", "Ni": "6 Al at 2.44 Å and 3 Zr at 2.87 Å", "Pd": "3 Al at 2.70 Å and 6 Zr at 2.83 Å", "Al": "2 Ni at 2.44 Å (89° apart), 1 Pd at 2.70 Å, 1 Co at 2.73 Å, 6 Zr (4 at 2.99 and 2 at 3.07 Å) and 2 Al at 3.03 Å"}, "shortest_distances_of_other_pairs_Å": {"Co–Co": 3.4, "Ni–Ni": 3.4, "Pd–Pd": 3.4}, "lowest_mixture_of_other_formulas": [{"formula": "Zr3Co2NiAl3", "space_group": "P-62m", "share_of_atoms": 0.5, "formation_energy_eV_per_atom": -0.588, "structure_is_from": "OQMD"}, {"formula": "ZrPdAl", "space_group": "P-62c", "share_of_atoms": 0.333, "formation_energy_eV_per_atom": -0.801, "structure_is_by_analogy": true}, {"formula": "ZrNiAl", "space_group": "P-62m", "share_of_atoms": 0.167, "formation_energy_eV_per_atom": -0.677, "structure_is_from": "the Materials Project"}], "energy_above_that_mixture_meV_per_atom": -13}, "structure": {"cell": {"a": 7.071, "c": 3.405}, "sites": [["Zr", "3j", 0.3138, 0.0627, 0], ["Co", "1b", 0, 0, 0.5], ["Ni", "1c", "1/3", "2/3", 0], ["Pd", "1f", "2/3", "1/3", 0.5], ["Al", "3k", 0.0846, 0.6632, 0.5]], "relaxed_in": "r²SCAN", "before_relaxation": {"source": "a calculated one from the Open Quantum Materials Database", "space_group": "P-6", "cell": {"a": 7.08, "c": 3.453}, "sites": [["Zr", "3j", 0.313, 0.0624, 0], ["Co", "1b", 0, 0, 0.5], ["Ni", "1c", "1/3", "2/3", 0], ["Pd", "1f", "2/3", "1/3", 0.5], ["Al", "3k", 0.0837, 0.6642, 0.5]]}}, "notes_on_the_results": {"notes": ["The formation energy is relative to ω-Zr (lower in r²SCAN than its usual form), ferromagnetic fcc Co (lower in r²SCAN than its usual form), ferromagnetic fcc Ni, fcc Pd (ferromagnetic in r²SCAN, unlike the real metal; the moments lower it by about 10 meV per atom) and fcc Al.", "In its magnetic order, a distortion shifts atoms by up to 0.02 Å, which is averaged out in the structure that is given."]}, "run_times": {"relaxation_and_ground_state": ["The learned potential PET-OMat, first guess at the structure, which DFT may not use (9 atoms): 8 s on 4 vCPUs (Intel Xeon).", "r²SCAN single point, 8 runs (9 atoms): from 11 s (275 k-points, light settings) to 21 s (735 k-points) on 4 vCPUs (AMD EPYC), summing to 2.2 min.", "r²SCAN single point, 7 runs (spin-polarised): from 23 s (9 atoms, 768 k-points) to 5.4 min (36 atoms, 192 k-points) on 16 vCPUs (AMD EPYC), summing to 12 min.", "r²SCAN relaxation, 6 runs: from 9 s (9 atoms, 297 k-points, 5 steps) to 2.2 min (36 atoms, 64 k-points, spin-polarised, 5 steps) on 16 vCPUs (AMD EPYC), summing to 5.4 min.", "r²SCAN single point with band energies (36 atoms, 192 k-points, bands at 245 k-points, spin-polarised): 11 min on 16 vCPUs (AMD EPYC).", "Together these used 7.7 vCPU-hours."]}}